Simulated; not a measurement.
{"material": "amorphous Zn₅₈In₂₄Ge₁₂Sn₆ oxide", "family": "amorphous oxide semiconductors", "design": {"base": "Zn", "second": "In", "second_percent": 24, "third": "Sn", "third_percent": 6, "fourth": "Ge", "fourth_percent": 12}, "nominal_atomic_percent": {"Ge": 5.22, "In": 10.43, "O": 56.52, "Sn": 2.61, "Zn": 25.22}, "method": "One cell of this glass, which learned potentials quenched from the melt and DFT then relaxed. One cell's values scatter about the glass's. Springs kept the hot anions from pairing. So fast a quench leaves more disorder than a real glass has, and the composition may really crystallise or unmix. VASP then calculated the cells in r²SCAN+rVV10 at one k-point, without spin. A cell counts as relaxed if no force is over 0.15 eV/Å. A learned potential proposes how the ions follow a strain or a field, and directions in which it slides are pinned. That can leave one cell's modulus a fifth too high. The moduli are Voigt's averages, an upper bound. Neighbours are counted within 1.32 times the cation's usual distance to its three nearest anions, and their means are over the cations. The mean bond length averages each kind of bond's median. The formation energy is from the elements' crystals and molecules, whose runs had their own cutoff and k-meshes, with no correction. The electrons' responses are plain r²SCAN's. The spectrum is of independent electrons on a finer mesh, with the empty bands raised by HSE06's shift. Tauc's line is fitted where α is 30,000 to 200,000 per cm, and no gap is given where it ends well below the cells' lowest transitions. The index is at 633 nm, from ε∞ in a finite field, with that spectrum's dispersion.", "check_against_measurements": {"summary": "Against measurements on dense films and bulk glasses of oxides and oxynitrides, this method's mean error, and its root-mean-square error in a change, were: density 1% low and 5% (45 cases); Young's modulus 18% low and 21% (29 cases); index 1% high and 3% (34 cases); dielectric constant κ 3% low and 37% (76 cases); Tauc gap 13% low and 23% (31 cases, and 1 with no value). Over amorphous materials of all sorts, they were 1% high and 2% for 50 bond lengths, and 1% high and 13% for 53 coordination numbers. No formation energy or thermal conductivity was compared.", "properties": {"density": {"bar": "met", "least_change_taken_as_resolved": "12%"}, "Young's modulus": {"bar": "missed, with an error in a change of 21% (23% among films), against a bar of 11% and 64% for predicting no change", "least_change_taken_as_resolved": "26%"}, "refractive index": {"bar": "missed, with an error in a change of 4.1% among films, against a bar of 3.5% and 19% for predicting no change", "least_change_taken_as_resolved": "7%"}, "dielectric constant κ": {"bar": "missed, with an error in a change of 37% (45% among films), against a bar of 15% and 90% for predicting no change", "least_change_taken_as_resolved": "57%"}, "mean bond length": {"bar": "missed, with an error in a change of 2.7% among films, against a bar of 2% and 22% for predicting no change", "least_change_taken_as_resolved": "4%"}, "mean coordination number": {"bar": "missed, with an error in a change of 13% (15% among films), against a bar of 10% and 69% for predicting no change", "least_change_taken_as_resolved": "17%"}}}, "atoms_in_the_cell": {"Ge": 5, "In": 10, "O": 56, "Sn": 3, "Zn": 25}, "density_g_per_cm3": 5.83, "youngs_modulus_gpa": 91.816, "mean_coordination": 4.605, "mean_bond_length_angstrom": 2.016, "formation_energy_ev_per_atom": -1.678, "bulk_modulus_gpa": 77.678, "shear_modulus_gpa": 35.233, "failures": [], "structure_from_the_learned_potential": {"cubic_cell_side_angstrom": 10.814, "positions_angstrom": {"Ge": [[10.594, 1.633, 10.596], [1.592, 7.766, 10.691], [4.196, 8.968, 5.549], [5.642, 2.497, 0.167], [6.38, 8.872, 1.864]], "In": [[4.593, 3.12, 7.961], [6.696, 8.78, 9.279], [0.562, 1.147, 2.763], [9.374, 2.092, 5.3], [9.765, 4.498, 7.321], [6.829, 5.27, 9.447], [8.47, 2.442, 2.157], [1.317, 6.946, 6.134], [9.406, 9.61, 0.485], [3.098, 9.082, 2.406]], "O": [[4.297, 8.261, 3.908], [7.58, 6.466, 5.036], [7.285, 10.694, 8.445], [5.626, 4.935, 7.653], [3.147, 3.037, 6.51], [10.264, 0.021, 9.748], [4.675, 10.653, 5.653], [8.813, 8.538, 8.849], [8.365, 3.983, 5.732], [1.829, 10.319, 3.421], [4.848, 9.565, 8.727], [7.362, 9.151, 0.429], [8.349, 9.459, 5.87], [0.221, 3.315, 6.199], [1.855, 0.752, 6.125], [0.128, 8.13, 4.71], [2.677, 0.512, 9.097], [2.462, 6.251, 10.621], [8.343, 5.979, 10.694], [6.006, 1.922, 6.817], [5.659, 6.981, 9.435], [7.377, 4.247, 2.698], [9.642, 5.946, 2.753], [9.75, 0.717, 1.402], [9.289, 9.005, 2.55], [10.285, 0.309, 4.45], [4.085, 1.87, 0.719], [10.771, 7.88, 0.621], [0.014, 5.38, 9.035], [6.697, 9.956, 3.191], [3.83, 4.573, 2.157], [5.756, 4.264, 0.19], [4.845, 2.036, 3.642], [10.15, 6.555, 6.77], [0.592, 2.475, 9.168], [5.84, 2.07, 9.319], [1.254, 1.746, 0.834], [1.844, 7.342, 2.419], [7.806, 1.403, 4.033], [5.084, 5.123, 4.774], [5.218, 7.8, 6.325], [6.371, 7.183, 2.303], [9.438, 2.92, 0.278], [2.054, 2.42, 3.657], [2.476, 8.745, 5.974], [10.141, 2.955, 3.441], [2.459, 9.191, 0.415], [6.747, 1.652, 1.214], [9.158, 1.385, 7.236], [8.248, 3.918, 8.641], [1.874, 5.432, 4.703], [0.106, 9.691, 7.138], [1.172, 8.16, 9.027], [2.791, 6.005, 7.345], [4.857, 9.761, 1.374], [3.276, 3.844, 9.52]], "Sn": [[9.038, 10.219, 7.617], [0.941, 10.024, 5.298], [10.669, 7.609, 2.733]], "Zn": [[5.613, 0.636, 2.457], [1.262, 10.15, 8.651], [7.559, 2.071, 8.16], [1.291, 2.094, 7.372], [3.796, 10.156, 10.165], [4.564, 6.78, 7.849], [2.476, 2.129, 10.124], [9.603, 4.589, 10.292], [8.908, 7.664, 5.709], [6.163, 1.403, 5.01], [10.226, 7.262, 8.725], [5.847, 6.986, 4.313], [5.521, 4.024, 3.219], [2.75, 5.809, 3.037], [3.279, 2.656, 2.266], [6.677, 4.957, 6.043], [8.498, 10.184, 4.008], [8.647, 5.008, 4.098], [5.453, 0.138, 7.568], [7.822, 5.958, 1.696], [3.92, 5.03, 0.242], [0.872, 3.787, 4.403], [3.258, 1.594, 5.093], [1.933, 5.165, 8.963], [3.459, 4.812, 5.808]]}}, "structure_relaxed_by_dft": {"cubic_cell_side_angstrom": 10.78, "positions_angstrom": {"Ge": [[10.553, 1.624, 10.553], [1.588, 7.745, 10.647], [4.187, 8.935, 5.532], [5.627, 2.48, 0.171], [6.355, 8.828, 1.854]], "In": [[4.586, 3.122, 7.93], [6.663, 8.746, 9.245], [0.567, 1.154, 2.758], [9.354, 2.087, 5.288], [9.746, 4.468, 7.319], [6.817, 5.271, 9.417], [8.438, 2.42, 2.155], [1.3, 6.936, 6.145], [9.377, 9.568, 0.479], [3.083, 9.063, 2.384]], "O": [[4.256, 8.205, 3.89], [7.564, 6.447, 5.007], [7.256, 10.674, 8.434], [5.613, 4.939, 7.639], [3.131, 3.029, 6.497], [10.234, 0.009, 9.701], [4.67, 10.627, 5.616], [8.767, 8.502, 8.825], [8.343, 3.965, 5.726], [1.832, 10.298, 3.412], [4.815, 9.511, 8.68], [7.335, 9.127, 0.421], [8.309, 9.436, 5.86], [0.232, 3.31, 6.179], [1.859, 0.743, 6.105], [0.119, 8.102, 4.694], [2.691, 0.531, 9.039], [2.47, 6.236, 10.584], [8.329, 5.99, 10.651], [5.982, 1.928, 6.791], [5.607, 6.955, 9.462], [7.355, 4.222, 2.691], [9.621, 5.899, 2.724], [9.725, 0.695, 1.4], [9.236, 8.955, 2.544], [10.253, 0.309, 4.435], [4.07, 1.844, 0.727], [10.729, 7.85, 0.609], [0.02, 5.359, 9.025], [6.647, 9.899, 3.2], [3.832, 4.575, 2.144], [5.766, 4.248, 0.191], [4.82, 2.028, 3.632], [10.106, 6.518, 6.759], [0.577, 2.482, 9.132], [5.805, 2.047, 9.287], [1.251, 1.756, 0.828], [1.837, 7.328, 2.387], [7.785, 1.39, 4.017], [5.066, 5.099, 4.762], [5.216, 7.77, 6.312], [6.318, 7.131, 2.275], [9.388, 2.901, 0.279], [2.041, 2.429, 3.651], [2.47, 8.72, 5.97], [10.105, 2.957, 3.424], [2.427, 9.194, 0.4], [6.732, 1.619, 1.209], [9.139, 1.382, 7.221], [8.218, 3.905, 8.626], [1.863, 5.452, 4.688], [0.104, 9.644, 7.111], [1.174, 8.128, 8.975], [2.78, 5.99, 7.328], [4.836, 9.731, 1.346], [3.288, 3.834, 9.494]], "Sn": [[9.011, 10.188, 7.606], [0.938, 9.99, 5.281], [10.63, 7.569, 2.721]], "Zn": [[5.573, 0.623, 2.451], [1.287, 10.114, 8.604], [7.535, 2.059, 8.149], [1.325, 2.103, 7.348], [3.802, 10.142, 10.143], [4.533, 6.773, 7.85], [2.474, 2.132, 10.092], [9.578, 4.574, 10.281], [8.892, 7.643, 5.681], [6.148, 1.387, 4.995], [10.174, 7.226, 8.717], [5.828, 6.959, 4.3], [5.503, 4.005, 3.208], [2.797, 5.837, 3.051], [3.247, 2.673, 2.247], [6.661, 4.938, 6.025], [8.46, 10.149, 3.995], [8.635, 4.979, 4.089], [5.429, 0.141, 7.543], [7.787, 5.923, 1.685], [3.947, 5.054, 0.232], [0.867, 3.81, 4.382], [3.261, 1.589, 5.067], [1.934, 5.136, 8.94], [3.438, 4.81, 5.79]]}}, "run_times": ["melt and quench on the learned potential PET-MAD-S 1.6 (with VASP's single points, to correct its pressure), 6 runs (99 to 103 atoms): 2,162 to 4,962 s each on 16 vCPUs (AMD EPYC, Intel Xeon).", "r²SCAN+rVV10 relaxation in VASP, 6 runs (99 to 103 atoms): 1,190 to 3,091 s each on 16 vCPUs (AMD EPYC, Intel Xeon).", "r²SCAN response to a field in VASP, 4 runs (99 to 103 atoms): 1,954 to 4,298 s each on 16 vCPUs (AMD EPYC, Intel Xeon).", "r²SCAN response to a field in VASP (again, by damped steps, as the Born charges had missed their sum rule) (99 atoms): 6,114 s on 16 vCPUs (AMD EPYC).", "r²SCAN+rVV10 force constants in VASP, 4 runs (99 to 103 atoms): 1,507 to 2,116 s each on 16 vCPUs (AMD EPYC, Intel Xeon).", "r²SCAN+rVV10 elastic constants in VASP, 6 runs (99 to 103 atoms): 1,741 to 5,579 s each on 16 vCPUs (AMD EPYC).", "HSE06 levels in VASP, 4 runs (99 to 103 atoms): 202 to 804 s each on 16 vCPUs (AMD EPYC, Intel Xeon).", "r²SCAN optical spectrum in VASP, 4 runs (99 to 103 atoms): 1,129 to 1,988 s each on 16 vCPUs (AMD EPYC, Intel Xeon)."]}